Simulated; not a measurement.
{"fragment": "HN(CH3)2", "formula": "C2H7N", "face": "tetragonal MoSi₂(110)", "about": "Part of a network of reactions for the thermal atomic layer deposition of MoSi2 on itself. The slab was cut from the crystal at rev-vdW-DF2's lattice (a = 3.215, c = 7.867 Å), and is 6.8 Å thick, with its lowest 50% of atoms held and Mo and Si outermost. In rev-vdW-DF2 its surface energy is 8% above that of the lowest face that was tried, (112), at chemical potentials midway between those of the film's equilibria with its two neighbouring solids. In rev-vdW-DF2's tests of this slab with Cl, CO and an adatom, a finer k-mesh than the energies' moved an energy of adsorption by up to 0.005 eV (0.2%), a wider cell (where the site was the same) by 0.007 eV (0.3%), and more held layers by 0.04 eV (2.1%), where the percentages are of those energies' mean size. The film is taken to be this form of the crystal, though it may grow in another, or be amorphous.", "method": "Plane-wave PAW DFT. rev-vdW-DF2 made the structures and vibrations, from starts that learned potentials proposed, and r²SCAN+rVV10, optB88-vdW and RPBE are single points on those structures. optB88-vdW is close kin to rev-vdW-DF2, so their agreement shows little, and RPBE has no dispersion, so it binds large fragments too weakly. A star marks what is adsorbed. Each fragment is alone in its cell on a clean face, where a film that grows is crowded and rough. Energies are electronic, with no zero-point energy unless they say so. The slab is Mo28Si56, with its lowest 42 atoms held, in a cell of 1.25 nm² by 25 Å, with a dipole correction. Its k-mesh is 2×2 shifted for structures and 3×3 for energies, which are extrapolated from a Gaussian smearing of 0.2 eV. Each energy had a search for lower electronic states. rev-vdW-DF2's also tested for a magnet, and the other methods have spin only where it found one. Free molecules and solids were relaxed in rev-vdW-DF2 too, in cells and meshes of their own, and each method has one cutoff for them and the slab. Atoms count as bonded within 1.22 times the sum of their covalent radii plus 0.1 Å, and hollows of different stacking aren't told apart. Wavenumbers are with the slab held still, so by the reduced mass the stretch of a bond to one of its atoms is too low, by up to about half where that atom is much the lighter.", "search": "The learned potential PET-MAD relaxed 112 starts, which were made by docking it at random sites. It then tried 64 changes to the lowest. Another learned potential relaxed 144 more starts. DFT relaxed 3 of the proposed structures.", "known_errors": ["Against 9 binding energies of H, O and small molecules on Ru, Rh and Ir, derived from measurements, the mean absolute error was 0.33 eV (29% of the mean size) in rev-vdW-DF2, 0.49 (43%) in r²SCAN+rVV10, 0.33 (29%) in optB88-vdW and 0.29 (25%) in RPBE. In rev-vdW-DF2, all of them were too strong. RPBE's error is mostly that of NH₃ and two alkanes, which it binds too weakly or not at all. In rev-vdW-DF2, 7 differences between them of over 0.2 eV (0.61 on average) were 25% off, and 100% had the right sign. So rev-vdW-DF2 missed our pass mark (0.2 eV and 25%, with differences under 50% off and 85% right in sign). Trends between faces are barely tested. No measured case had a halogen, a precursor or a large ligand, or was on Mo or a compound.", "A random 75 early fragments were searched again, about three times as hard and from another seed. In rev-vdW-DF2 that found a state over 0.1 eV lower (3% of a mean formation energy) in 6 of them, by at most 0.8 eV. The larger ones among them had had about 50 to 65 starts on PET-MAD, where later ones have 112."], "adsorption_energy_eV": {"reaction": "HN(CH3)2(g) → HN(CH3)2*", "rev-vdW-DF2": -1.37, "r²SCAN+rVV10": -1.43, "optB88-vdW": -1.4, "RPBE": -0.5, "range": "0.93 eV, 79% of their mean size (0.06 eV without RPBE)", "signs": "agree"}, "formation_energy_eV": {"reaction": "2 CH4(g) + NH3(g) → HN(CH3)2* + 2 H2(g)", "rev-vdW-DF2": 0.52, "r²SCAN+rVV10": 0.68, "optB88-vdW": 0.48, "RPBE": 1.69, "range": "1.21 eV, 144% of their mean size (0.20 eV without RPBE)", "signs": "agree"}, "desorption": {"about": "Whole, by detailed balance with an ideal gas, assuming that every collision sticks with no barrier, on 15 sites a nm². It may react sooner. The adsorbate's atoms vibrate harmonically on a rigid slab, with imaginary modes and those under 50 cm⁻¹ raised to that, which understates the entropy of what is loosely bound.", "°C": [200, 300, 400], "rev-vdW-DF2_zero_point_change_on_adsorbing_eV": 0.08, "free_energy_of_adsorption_at_10_Pa_eV": {"rev-vdW-DF2": [-0.05, 0.2, 0.46], "r²SCAN+rVV10": [-0.11, 0.15, 0.4], "optB88-vdW": [-0.08, 0.18, 0.43], "RPBE": [0.82, 1.07, 1.33]}, "log10_rate_constant_per_s": {"rev-vdW-DF2": [3.5, 5.8, 7.4], "r²SCAN+rVV10": [2.9, 5.3, 7.0], "optB88-vdW": [3.2, 5.6, 7.2], "RPBE": [12.8, 13.5, 13.9], "range": [9.9, 8.2, 6.9], "range_without_RPBE": [0.6, 0.5, 0.4]}}, "in_rev-vdW-DF2": {"bonded": "N to 1 Mo", "bonds_to_the_slab_Å": {"N5–Mo(s)": [2.38]}, "own_bonds_Å": {"C1–N5": 1.48, "N5–C7": 1.48}, "bader_charge_e": 0.04, "bader_charges_e": {"C1": 0.3, "N5": -0.99, "C7": 0.3}, "work_function_eV": {"clean": 4.45, "with_it": 3.75}, "d_band_centre_of_the_bonded_atoms_when_clean_eV": -0.11, "largest_move_of_a_slab_atom_Å": 0.09, "wavenumbers_cm-1": "50 75 90 188 224 268 273 346 448 873 963 990 1035 1103 1175 1223 1383 1399 1409 1425 1444 1445 1451 2910 2914 2990 2991 3022 3024 3328", "structure_Å": "C1 0.00 0.00 3.06; H2 0.11 0.19 4.14; H3 -0.37 -1.03 2.91; H4 -0.74 0.70 2.64; N5 1.30 0.15 2.36; H6 1.57 1.14 2.44; C7 2.33 -0.65 3.06; H8 2.33 -0.42 4.14; H9 3.32 -0.43 2.65; H10 2.11 -1.71 2.92; Mo(s) 1.27 0.03 -0.01"}, "run_times": ["a search for a fragment's poses with the learned potential PET-MAD (94 atoms): 427 s on 16 vCPUs (Intel Xeon).", "relaxations with a learned potential, and not DFT (94 atoms): 13 s on one shared H100.", "rev-vdW-DF2 relaxation of a slab, 4 runs (84 to 94 atoms): 23 to 677 s each on 16 vCPUs (AMD EPYC, Intel Xeon).", "rev-vdW-DF2 single point on a slab, with a search for lower electronic states, 3 runs (84 to 94 atoms): 23 to 313 s each on 16 vCPUs (AMD EPYC).", "r²SCAN+rVV10 single point on a slab, with a search for lower electronic states, 2 runs (84 to 94 atoms): 89 to 125 s each on 16 vCPUs (AMD EPYC).", "optB88-vdW single point on a slab, with a search for lower electronic states, 2 runs (84 to 94 atoms): 34 to 39 s each on 16 vCPUs (AMD EPYC).", "RPBE single point on a slab, with a search for lower electronic states, 2 runs (84 to 94 atoms): 37 to 44 s each on 16 vCPUs (AMD EPYC).", "rev-vdW-DF2 force constants of an adsorbate by finite differences in the DFT code, 2 runs (94 atoms): 934 to 956 s each on 16 vCPUs (AMD EPYC, Intel Xeon)."]}